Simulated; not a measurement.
{"formula": "SrZrO3", "space_group": "Pnma", "property": "spin–orbit splittings at the band edges", "method": {"name": "r²SCAN with spin–orbit coupling", "program": "dft", "known_error": "In our tests on 11 semiconductors with no atom heavier than tellurium, r²SCAN's split-off energies were typically 5% under the measured ones (in Carrier and Wei, arXiv:cond-mat/0403409), while its gaps are usually too narrow, and its spin splittings have had only one test against measurement (Sakano et al., arXiv:1205.3005)."}, "notes": ["The bands, and so the gap, were made self-consistent with spin–orbit coupling, with no atom moved.", "The crystal has an inversion, which with time reversal keeps every level twofold, so no band's spins are split.", "Coordinates of k are in the reciprocal axes of the conventional cell.", "The remaining notes are on the crystal's structure and ground state.", "The gap in r²SCAN is typically 20 to 30% too narrow, by our tests."], "caution": "Some of these results are doubtful; see the notes after them.", "structure": {"cell": {"a": 5.84, "b": 8.209, "c": 5.793}, "sites": [["Sr", "4c", 0.0306, 0.25, 0.4933], ["Zr", "4a", 0, 0, 0], ["O", "4c", 0.4812, 0.25, 0.5745], ["O", "8d", 0.2145, 0.5393, 0.7143]], "relaxed_in": "r²SCAN", "starting_structure": "a measured one from the Crystallography Open Database"}, "values": {"r²SCAN_gap_without_the_coupling_eV": 4.28, "r²SCAN_gap_with_the_coupling_eV": 4.28, "valence_top_at": "near k = (0, 0.08, 0.12)", "conduction_bottom_at": "Γ", "valence_spin_splitting_meV": 0, "valence_spin_splitting_coefficient_α_eV_Å": 0, "conduction_spin_splitting_meV": 0, "conduction_spin_splitting_coefficient_α_eV_Å": 0}, "ground_state": {"method": "r²SCAN", "program": "dft", "energy_above_hull_meV_per_atom": 0, "magnetic_order": "none"}, "notes_on_the_results": {"notes": ["Without the coupling, the conduction edge at Γ has three levels within 101 meV. With it, the second pair of levels there lies 59 meV higher than the first, and the third 128 meV higher. The closest fit to one threefold level has a split-off energy of 71 meV, with the reverse of the coupling's sign in p orbitals. That doesn't count as a value, since unrelated levels can fit an energy so far under their spread by chance.", "Without the coupling, the valence edge isn't a threefold level that lies clear of the other bands, so it gets no split-off energy."]}, "run_times": {"this_property": ["r²SCAN+SOC single point with band energies (20 atoms, 36 k-points, with a search for the band edges): 4.8 min on 16 vCPUs (AMD EPYC)."]}}